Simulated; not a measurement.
{"formula": "Fe3Se4", "space_group": "I4_1", "property": "magnetic ordering temperature, exchange couplings and magnons", "method": {"name": "r²SCAN linear response, with a classical Monte Carlo", "program": "The DFT code and UppASD 6.0.2"}, "notes": ["These values belong to the calculated collinear order, which may well not be the real one, and another order would have others.", "The spins are turned slightly, with all the electrons free to relax, and the energy is mapped on E = −Σ J e·e over pairs of unit vectors, so a positive J favours parallel spins.", "The magnons are from linear spin-wave theory without anisotropy.", "The Curie–Weiss temperature is much rougher than an ordering temperature, and can have the wrong sign where couplings compete.", "A coupling's neighbours are the number of such pairs that an atom of its first site has, on average.", "With the same couplings, quantum spins S would have mean-field and Curie–Weiss temperatures (S + 1)/S times as large as these classical ones.", "An element's sites are numbered as they come in the structure.", "The remaining notes are on the crystal's structure and ground state.", "A non-collinear magnetic order, of which none was calculated, may be lower.", "r²SCAN's large moments can open a gap in a chalcogenide or pnictide of Fe, Co or Ni that is really a metal, as FeSe is, though a real gap may also be over twice as wide.", "r²SCAN can choose the wrong magnetic order, or give one to a crystal that really has none."], "caution": "The crystal's structure or ground state is in some doubt; see the notes after the results.", "values": {"neel_temperature_K": 412, "mean_field_temperature_K": 1270, "curie_weiss_temperature_K": -1380, "model_keeps_the_order": true, "magnon_bandwidth_meV": 218, "fastest_magnon_speed_km_per_s": 42, "slowest_magnon_speed_km_per_s": 21, "mean_spins_with_what_they_induce_μB": {"Fe1": 3.63, "Fe2": 3.54}, "chief_couplings": [{"pair": "Fe1–Fe2", "distance_Å": 2.67, "neighbours": 2, "spins": "opposed", "J_meV": -137.2}, {"pair": "Fe1–Fe2", "distance_Å": 2.81, "neighbours": 2, "spins": "parallel", "J_meV": -0.13}, {"pair": "Fe1–Fe2", "distance_Å": 5.16, "neighbours": 2, "spins": "parallel", "J_meV": -8.5}, {"pair": "Fe1–Fe2", "distance_Å": 5.42, "neighbours": 2, "spins": "opposed", "J_meV": 9.1}, {"pair": "Fe2–Fe2", "distance_Å": 2.79, "neighbours": 2, "spins": "opposed", "J_meV": -127.1}, {"pair": "Fe2–Fe2", "distance_Å": 4.9, "neighbours": 1, "spins": "parallel", "J_meV": -15.4}, {"pair": "Fe2–Fe2", "distance_Å": 5.24, "neighbours": 2, "spins": "opposed", "J_meV": 6.9}]}, "structure": {"cell": {"a": 8.859, "c": 9.265}, "sites": [["Fe", "4a", 0, 0, 0], ["Fe", "8b", 0.1253, 0.2467, 0.1483], ["Se", "8b", 0.0031, 0.258, 0.3744], ["Se", "8b", 0.0206, 0.2621, 0.9151]], "relaxed_in": "r²SCAN", "starting_structure": "a calculated one from the Open Quantum Materials Database"}, "ground_state": {"method": "r²SCAN", "program": "dft", "energy_above_hull_meV_per_atom": 112, "magnetic_order": "antiferromagnetic", "kind_of_order_is_decided_in_this_method": null}, "notes_on_the_results": {"notes": ["In this calculation it is an insulator, with a gap of 0.38 eV. That is judged on a k-mesh, between whose points so narrow a gap may close. The moment on Se1 (0.10 μB) counts as induced, and not as a spin. Induced moments are by Hirshfeld's partitioning.", "All of one atom's couplings add up to: Fe1 +238, Fe2 +362 meV. In such a sum each counts as positive where it favours this order. The model fades them out between 7 and 14 Å, and each sum is of the faded ones, though the chief couplings are given whole. In the model, parallel spins lie 339 meV per spin above this order, with the structure held.", "In the model this order is stable against every small turn, so no spiral, canting or other order lies lower.", "The response is on a k-mesh of 100 points, with a smearing of 0.05 eV.", "For Cr, Mn, Fe and Ni, r²SCAN's couplings are usually too strong (judging by Alaei et al., arXiv:2504.15764). Classical spins order too low, which partly hides that in the temperature.", "The remaining notes are on the crystal's structure and ground state.", "Whether the kind of order is decided isn't given, since it didn't pass our checks.", "The crystal's relaxation began in space group I2_12_12_1 with 14 atoms in the primitive cell, and didn't keep that symmetry.", "Another structure of this formula, one built by analogy with a form of Co₃Se₄, in space group Fd-3m, lies 55 meV per atom below the crystal.", "Another structure of this formula, a measured one (COD 1527086) in space group C2/m, lies 16 meV per atom below the crystal."]}, "run_times": {"this_property": ["r²SCAN single point (14 atoms, 45 k-points, spin-polarised, light settings): 18 s on 4 vCPUs (AMD EPYC).", "r²SCAN single point with exchange couplings (14 atoms, 100 k-points, spin-polarised): 4.6 min on 16 vCPUs (Intel Xeon).", "UppASD, classical Heisenberg Monte Carlo temperature scan with the model's ground state and spin waves (6 spins and 560 couplings per cell, supercells of some thousands of spins): 2.4 min on 2 vCPUs (AMD EPYC).", "Together these used 79 vCPU-minutes."]}}